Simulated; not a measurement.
{"formula": "Sr2Ca3Mg2", "space_group": "Cmmm", "property": "electric field gradients and quadrupole couplings", "method": {"name": "r²SCAN", "program": "dft", "known_error": "In our tests on 74 crystals, 83 quadrupole couplings of various elements lay typically 10% from the measured ones, and within 25% four times in five, though small ones can be far off."}, "notes": ["The gradients are for atoms at rest. Vzz is the tensor's principal value of largest size. A coupling is the size of eQVzz/h, for the isotope's tabulated quadrupole moment Q (Stone, IAEA, INDC(NDS)-0833, 2021). A site's number counts its element's sites in the structure's order."], "caution": "Some of these results are doubtful; see the notes after them.", "structure": {"cell": {"a": 4.092, "b": 34.474, "c": 4.007}, "sites": [["Sr", "4i", 0, 0.1958, 0], ["Ca", "2c", 0.5, 0, 0.5], ["Ca", "4i", 0, 0.0768, 0], ["Mg", "4j", 0, 0.3693, 0.5]], "relaxed_in": "r²SCAN", "starting_structure": "a calculated one from the Alexandria database"}, "values": {"sites": {"Sr": {"Vzz_1e21_V_per_m2": -0.74, "asymmetry": 0.55, "isotope": "87Sr", "quadrupole_coupling_size_MHz": 5.45, "highest_NQR_line_MHz": 0.886}, "Ca1": {"Vzz_1e21_V_per_m2": -0.27, "asymmetry": 0.96, "isotope": "43Ca", "quadrupole_coupling_size_MHz": 0.263, "highest_NQR_line_MHz": 0.051}, "Ca2": {"Vzz_1e21_V_per_m2": 0.41, "asymmetry": 0.58, "isotope": "43Ca", "quadrupole_coupling_size_MHz": 0.408, "highest_NQR_line_MHz": 0.084}, "Mg": {"Vzz_1e21_V_per_m2": 0.03}}}, "ground_state": {"method": "r²SCAN", "program": "dft", "energy_above_hull_meV_per_atom": 59, "magnetic_order": "none"}, "notes_on_the_results": {"notes": ["At Mg, a coarser mesh of k-points changes the gradient by 57%.", "At Sr, Ca1 and Ca2, a coarser mesh of k-points may change the gradient by up to a quarter, or by 0.04 × 10²¹ V/m² where it is small.", "At Mg the asymmetry comes out as 0.68, with Vzz along c, and 25Mg's coupling and highest NQR line as 0.124 and 0.035 MHz. Only Vzz is given as a value, and it shows only that the gradient is near zero, since in a metal so small a one may be mostly the k-mesh's noise.", "Where the asymmetry is near 1, Vzz's sign and axis say little."]}, "run_times": {"this_property": ["r²SCAN single point with electric field gradients, 2 runs (7 atoms): 9 s (640 k-points) and 19 s (1,386 k-points) on 16 vCPUs (AMD EPYC)."]}}